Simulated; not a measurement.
{"formula": "La2AlVO6", "space_group": "P2_1/c", "property": "magnetic ground state among collinear orders", "method": {"name": "r²SCAN+U (U = 1 eV on V)", "program": "dft", "known_error": "On oxides and halides with a U in our tests, it told rightly whether a magnet has a net moment or is an antiferromagnet in 158 of 184, missed measured ordered moments by 0.3 μB on average, and gave an order to 10 of 11 that really have none. Its competing phases and elements may have used one too. Put on one zero, their energies agreed within 0.13 meV per atom in nine of ten, but about one magnetic run in fifty ended in another state."}, "notes": ["The moments are spins alone, and a site's is that within a sphere whose radius is about 0.4 of its atom's shortest bond.", "In our tests on oxides, the gap in r²SCAN with a U missed measured ones by 0.5 eV on average, and was about as often too wide as too narrow."], "caution": "Some of these results are doubtful; see the notes after them.", "values": {"magnetic_order": "antiferromagnetic", "kind_of_order_is_decided_in_this_method": true, "net_moment_μB_per_formula_unit": 0.0, "site_moments_μB": {"V": [1.48, -1.48]}, "list_of_orders": [{"order": "the ground state's order (spins opposed in none of the V–V pairs at 5.41 Å, none at 5.46 Å and all at 5.48 Å)", "energy_meV_per_magnetic_atom": -4.8}, {"order": "spins opposed in none of the V–V pairs at 5.41 Å, none at 5.46 Å and half at 5.48 Å", "energy_meV_per_magnetic_atom": -2.4}, {"order": "spins opposed in all of the V–V pairs at 5.41 Å, none at 5.46 Å and half at 5.48 Å", "energy_meV_per_magnetic_atom": -2.4}, {"order": "spins opposed in none of the V–V pairs at 5.41 Å, all at 5.46 Å and half at 5.48 Å", "energy_meV_per_magnetic_atom": -1.9}, {"order": "parallel spins", "energy_meV_per_magnetic_atom": 0}]}, "structure": {"cell": {"a": 5.454, "b": 5.414, "c": 9.53, "beta": 124.85}, "sites": [["La", "4e", 0.2469, 0.0123, 0.7497], ["Al", "2a", 0, 0, 0], ["V", "2d", 0.5, 0, 0.5], ["O", "4e", 0.1974, 0.2394, 0.4672], ["O", "4e", 0.2266, 0.7302, 0.4669], ["O", "4e", 0.3028, 0.0043, 0.2398]], "relaxed_in": "r²SCAN+U (U = 1 eV on V)", "starting_structure": "a calculated one from the Alexandria database"}, "ground_state": {"method": "r²SCAN+U", "program": "dft", "energy_above_hull_meV_per_atom": 9}, "notes_on_the_results": {"notes": ["By their coarse meshes of k-points, the list's energies can be several meV off.", "Spins are parallel out to 5.45 Å, and opposed in all of the V–V pairs at 5.48 Å and in none at 7.68 Å. The spins form alternating (001) layers, 3.9 Å apart.", "This is the lowest state found from nine collinear starts. The list's distances and energies, per V, are from rougher runs with fewer k-points, on the structure relaxed from parallel spins. With the two compared states relaxed and with the full k-points, this state lies 4.9 meV per V below parallel spins. The list leaves out further states, from −1.9 up.", "The electrons with a U may settle in several states, and this is the lowest that a search found in this cell."]}}